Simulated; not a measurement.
{"formula": "Hf8C3P2N3", "space_group": "P-3m1", "property": "electric field gradients and quadrupole couplings", "method": {"name": "r²SCAN", "program": "dft", "known_error": "In our tests on 74 crystals, 83 quadrupole couplings of various elements lay typically 10% from the measured ones, and within 25% four times in five, though small ones can be far off."}, "notes": ["The gradients are for atoms at rest. Vzz is the tensor's principal value of largest size. A coupling is the size of eQVzz/h, for the isotope's tabulated quadrupole moment Q (Stone, IAEA, INDC(NDS)-0833, 2021). A site's number counts its element's sites in the structure's order.", "Spin–orbit coupling is left out, which can move the gradients at and beside Hf. In our tests it moved some heavy elements' by next to nothing, and Bi's in Bi₂Se₃ by over half."], "caution": "Some of these results are doubtful; see the notes after them.", "structure": {"cell": {"a": 3.321, "c": 22.448}, "sites": [["Hf", "2c", 0, 0, 0.1731], ["Hf", "2c", 0, 0, 0.3315], ["Hf", "2d", "1/3", "2/3", 0.0575], ["Hf", "2d", "1/3", "2/3", 0.4414], ["C", "1a", 0, 0, 0], ["C", "2d", "1/3", "2/3", 0.8795], ["P", "2d", "1/3", "2/3", 0.254], ["N", "1b", 0, 0, 0.5], ["N", "2d", "1/3", "2/3", 0.6121]], "relaxed_in": "r²SCAN", "starting_structure": "a calculated one from the Open Quantum Materials Database"}, "values": {"sites": {"Hf1": {"Vzz_1e21_V_per_m2": 2.81, "asymmetry": 0.0, "isotope": "177Hf", "quadrupole_coupling_size_MHz": 229, "highest_NQR_line_MHz": 49.0}, "Hf2": {"Vzz_1e21_V_per_m2": -3.11, "asymmetry": 0.0, "isotope": "177Hf", "quadrupole_coupling_size_MHz": 253, "highest_NQR_line_MHz": 54.3}, "Hf3": {"Vzz_1e21_V_per_m2": 0.93, "asymmetry": 0.0, "isotope": "177Hf", "quadrupole_coupling_size_MHz": 76.1, "highest_NQR_line_MHz": 16.3}, "Hf4": {"Vzz_1e21_V_per_m2": 3.58, "asymmetry": 0.0, "isotope": "177Hf", "quadrupole_coupling_size_MHz": 291, "highest_NQR_line_MHz": 62.4}, "C1": {"Vzz_1e21_V_per_m2": 0.57, "asymmetry": 0.0}, "C2": {"Vzz_1e21_V_per_m2": 0.52, "asymmetry": 0.0}, "P": {"Vzz_1e21_V_per_m2": 0.32, "asymmetry": 0.0}, "N1": {"Vzz_1e21_V_per_m2": -1.07, "asymmetry": 0.0, "Vzz_axis": "along c", "isotope": "14N", "quadrupole_coupling_size_MHz": 0.527, "highest_NQR_line_MHz": 0.396}, "N2": {"Vzz_1e21_V_per_m2": -0.23, "asymmetry": 0.0, "Vzz_axis": "along c", "isotope": "14N", "quadrupole_coupling_size_MHz": 0.112, "highest_NQR_line_MHz": 0.084}}}, "ground_state": {"method": "r²SCAN", "program": "dft", "energy_above_hull_meV_per_atom": 105, "magnetic_order": "none"}, "notes_on_the_results": {"notes": ["At N1, a coarser mesh of k-points changes the gradient by 5%.", "At N2, a coarser mesh of k-points changes the gradient by 8%.", "By Löwdin's projections, N1's p orbital along the axis of Vzz holds 1.45 electrons, and the two across it 1.42 each on average; N2's p orbital along the axis of Vzz holds 1.41 electrons, and the two across it 1.40 each on average. These counts move charge from anions to cations, so they compare only between sites with like neighbours, and to about 0.03 electron. In our tests an imbalance of under 0.2 electron followed the gradient poorly.", "At Hf1, Hf2, Hf3, Hf4, C1, C2 and P, a coarser mesh of k-points may change the gradient by up to a quarter, or by 0.04 × 10²¹ V/m² where it is small."]}, "run_times": {"this_property": ["r²SCAN single point with electric field gradients, 2 runs (16 atoms): 24 s (450 k-points) and 29 s (1,083 k-points) on 16 vCPUs (Intel Xeon).", "r²SCAN single point (16 atoms, 450 k-points): 16 s on 16 vCPUs (Intel Xeon).", "Together these used 18 vCPU-minutes."]}}